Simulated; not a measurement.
{"formula": "TiFeIrSn", "space_group": "F-43m", "property": "Bader charges", "method": {"name": "r²SCAN, with Bader's analysis of the density", "program": "our DFT code", "known_error": "In our tests on over 100 crystals, our DFT code's and VASP's mean charges of an element differed by 0.01 e in the median, and by about 0.3 e at most, in perchlorates, where our DFT code's match a calculation with all the electrons."}, "notes": ["A Bader charge is not an oxidation state: in a salt it's usually smaller, and in an alloy it also counts how the atoms share the space.", "Our own script averages the atoms' charges, and gives any maximum of the density on a bond between two like atoms of a non-metal or metalloid to those atoms.", "Electrons between the atoms, as in an electride, count as an atom's unless the density has a maximum there.", "The values leave out spin–orbit coupling.", "The remaining notes are on the crystal's structure and ground state.", "r²SCAN puts the magnetic metals Cr, Fe and Co too low in energy beside many of their compounds, so one that has been made can seem unstable, most of all where that element is among its competing phases.", "r²SCAN can give a metal moments that are too large, or that the real one lacks, and can choose the wrong order."], "caution": "The crystal's structure or ground state is in some doubt; see the notes after the results.", "structure": {"cell": {"a": 6.244}, "sites": [["Ti", "4a", 0, 0, 0], ["Fe", "4c", 0.25, 0.25, 0.25], ["Ir", "4d", 0.75, 0.75, 0.75], ["Sn", "4b", 0.5, 0.5, 0.5]], "relaxed_in": "r²SCAN", "starting_structure": "a calculated one from the Open Quantum Materials Database"}, "values": {"mean_charges_e": {"Ti": 1.43, "Fe": -0.11, "Ir": -1.69, "Sn": 0.37}, "mean_basin_volumes_Å3": {"Ti": 9.7, "Fe": 13.2, "Ir": 21.8, "Sn": 16.2}}, "ground_state": {"method": "r²SCAN", "program": "our DFT code", "energy_above_hull_meV_per_atom": 106, "magnetic_order": "antiferromagnetic"}, "notes_on_the_results": {"notes": ["The remaining notes are on the crystal's structure and ground state.", "In its magnetic order, a distortion strains the crystal by up to 0.9%, which is averaged out in the structure that is given."]}, "run_times": {"this_property": ["Our DFT code, r²SCAN single point with Bader charges (8 atoms, 720 k-points, spin-polarised): 2.4 min on 4 vCPUs (Intel Xeon)."]}}